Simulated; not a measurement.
{"formula": "In2IrO6", "space_group": "P4_2/mnm", "property": "Bader charges", "method": {"name": "r²SCAN, with Bader's analysis of the density", "program": "our DFT code", "known_error": "In our tests on over 100 crystals, our DFT code's and VASP's mean charges of an element differed by 0.01 e in the median, and by about 0.3 e at most, in perchlorates, where our DFT code's match a calculation with all the electrons."}, "notes": ["Sites are numbered by element in the order of the structure's list, and are given only where an element's atoms differ by 0.05 e or more.", "A Bader charge is not an oxidation state: in a salt it's usually smaller, and in an alloy it also counts how the atoms share the space.", "Our own script averages the atoms' charges, and gives any maximum of the density on a bond between two like atoms of a non-metal or metalloid to those atoms.", "The values leave out spin–orbit coupling.", "The remaining notes are on the crystal's structure and ground state.", "The ground state's band edges weren't searched for again with spin–orbit coupling, so its gap with that may be too wide. The ground state's two gaps alone don't show whether spin–orbit coupling has inverted the bands.", "The magnetic orders were compared without spin–orbit coupling, which is strong on Ir, and can change which is lowest.", "r²SCAN can choose the wrong magnetic order, or give one to a crystal that really has none."], "caution": "The crystal's structure or ground state is in some doubt; see the notes after the results.", "structure": {"cell": {"a": 4.741, "c": 9.828}, "sites": [["In", "4e", 0, 0, 0.3317], ["Ir", "2a", 0, 0, 0], ["O", "4f", 0.2787, 0.2787, 0], ["O", "8j", 0.3131, 0.3131, 0.3476]], "relaxed_in": "r²SCAN", "starting_structure": "a calculated one from the Alexandria database"}, "values": {"mean_charges_e": {"In": 2.0, "Ir": 2.3, "O": -1.05}, "charges_of_unlike_sites_e": {"O1": -1.0, "O2": -1.08}, "mean_basin_volumes_Å3": {"In": 11.8, "Ir": 10.8, "O": 12.7}}, "ground_state": {"method": "r²SCAN", "program": "our DFT code", "energy_above_hull_meV_per_atom": 62, "magnetic_order": "antiferromagnetic"}, "notes_on_the_results": {"notes": ["The remaining notes are on the crystal's structure and ground state.", "Without a U, the gap in r²SCAN of a compound with moments on an open d shell can be several times too narrow."]}, "run_times": {"this_property": ["Our DFT code, r²SCAN single point with Bader charges (36 atoms, 192 k-points, spin-polarised): 47 s on 16 vCPUs (AMD EPYC)."]}}